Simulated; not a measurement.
{"formula": "LaZrSb2", "space_group": "R-3m", "property": "electric field gradients and quadrupole couplings", "method": {"name": "r²SCAN+rVV10", "program": "dft", "known_error": "In our tests on 74 crystals, 83 quadrupole couplings of various elements lay typically 10% from the measured ones, and within 25% four times in five, though small ones can be far off."}, "notes": ["The gradients are for atoms at rest. Vzz is the tensor's principal value of largest size. A coupling is the size of eQVzz/h, for the isotope's tabulated quadrupole moment Q (Stone, IAEA, INDC(NDS)-0833, 2021).", "Spin–orbit coupling is left out, which can move the gradients at and beside Sb. In our tests it moved some heavy elements' by next to nothing, and Bi's in Bi₂Se₃ by over half."], "caution": "Some of these results are doubtful; see the notes after them.", "structure": {"cell": {"a": 4.322, "c": 21.561}, "sites": [["La", "3a", 0, 0, 0], ["Zr", "3b", 0, 0, 0.5], ["Sb", "6c", 0, 0, 0.2404]], "relaxed_in": "r²SCAN+rVV10", "starting_structure": "a calculated one from the Alexandria database"}, "values": {"sites": {"La": {"Vzz_1e21_V_per_m2": 1.84, "asymmetry": 0.0, "isotope": "139La", "quadrupole_coupling_size_MHz": 9.17, "highest_NQR_line_MHz": 1.97}, "Zr": {"Vzz_1e21_V_per_m2": -2.26, "asymmetry": 0.0, "isotope": "91Zr", "quadrupole_coupling_size_MHz": 9.62, "highest_NQR_line_MHz": 2.89}, "Sb": {"Vzz_1e21_V_per_m2": -1.09, "asymmetry": 0.0, "Vzz_axis": "along c", "isotope": "121Sb", "quadrupole_coupling_size_MHz": 14.3, "highest_NQR_line_MHz": 4.28}}}, "ground_state": {"method": "r²SCAN+rVV10", "program": "dft", "energy_above_hull_meV_per_atom": 57, "magnetic_order": "none"}, "notes_on_the_results": {"notes": ["By Löwdin's projections, Sb's p orbital along the axis of Vzz holds 1.27 electrons, and the two across it 1.28 each on average. These counts move charge from anions to cations, so they compare only between sites with like neighbours, and to about 0.03 electron. In our tests an imbalance of under 0.2 electron followed the gradient poorly.", "At La and Zr, a coarser mesh of k-points may change the gradient by up to a quarter, or by 0.04 × 10²¹ V/m² where it is small."]}, "run_times": {"this_property": ["r²SCAN+rVV10 single point with electric field gradients, 2 runs (4 atoms): 10 s (4,000 k-points) and 24 s (8,788 k-points) on 16 vCPUs.", "r²SCAN+rVV10 single point (4 atoms, 2,048 k-points): 26 s on 4 vCPUs (AMD EPYC).", "Together these used 11 vCPU-minutes."]}}